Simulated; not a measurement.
{"formula": "C6H6CuN5", "space_group": "Pmmn", "property": "surface energy and band edges", "of": {"face": "(0 1 1)", "termination": "3 H (out of CuH5), with C at 0.36 Å, N (out of C2NH) at 1.49 Å, C at 1.79 Å, C2H (out of C2NH) at 2.08 Å, 2 N at 2.53 Å, N at 2.94 Å, half a plane of C at 3.20 Å, CuH2 (out of CuH5) at 3.51 Å and C at 3.85 Å beneath it as cut"}, "method": {"name": "r²SCAN+rVV10 on a slab, with HSE06 for the band edges that are marked so", "program": "dft", "known_error": "In our tests on ten faces, ionisation energies were on average 0.4 eV off in HSE06 and 0.8 in r²SCAN, and up to 1.1 and 1.7 too low (MgO), and seven faces' affinities 0.3 and 0.4 eV off on average, and up to 0.9 and 1.2; the surface energy is untested."}, "notes": ["The band edges are the crystal's own, and leave out the face's states in the gap.", "Layers, chains or molecules can stay where the learned potential left them, with forces under the limit, so the outer atoms' moves are unsure.", "The cut isn't flat, but goes round some atoms.", "The cut breaks no bond between nearest neighbours.", "The slab is bare and stoichiometric. A learned potential (PET-OMat) chose its cut and starting positions, from which r²SCAN+rVV10 relaxed it, with its middle held. A reconstruction may have been missed.", "The remaining notes are on the crystal's structure and ground state.", "The gap in r²SCAN+rVV10 is typically 20 to 30% too narrow, by our tests."], "caution": "Some of these results are doubtful; see the notes after them.", "structure": {"origin_choice": 2, "cell": {"a": 7.444, "b": 10.168, "c": 5.455}, "sites": [["Cu", "2a", 0.25, 0.25, 0.1265], ["C", "4e", 0.25, 0.0363, 0.526], ["C", "4e", 0.25, 0.5452, 0.7416], ["C", "4f", 0.5994, 0.25, 0.8174], ["N", "2b", 0.25, 0.75, 0.3016], ["N", "4e", 0.25, 0.1029, 0.3545], ["N", "4f", 0.041, 0.25, 0.913], ["H", "4e", 0.25, 0.0177, 0.9043], ["H", "8g", 0.1303, 0.6073, 0.7431]], "relaxed_in": "r²SCAN+rVV10", "starting_structure": "a measured one from the Crystallography Open Database", "slab": {"atoms": 180, "thickness_A": 24.0, "surface_cell": {"a": 7.44, "b": 11.54, "gamma": 90.0}}}, "values": {"surface_energy_J_per_m2": 0.19, "ionisation_energy_eV": 3.9, "electron_affinity_eV": 0.43, "ionisation_energy_hse06_eV": 4.78, "electron_affinity_hse06_eV": -0.03, "filled_surface_states_above_valence_top_eV": 0.11, "tensile_surface_stress_averaged_over_directions_N_per_m": -0.1, "outer_atoms_move_out_from_slab_middle_A": {"H": {"least": -0.05, "greatest": 0.06}}}, "ground_state": {"method": "r²SCAN+rVV10", "program": "dft", "energy_above_hull_meV_per_atom": 281, "magnetic_order": "none"}, "notes_on_the_results": {"notes": ["Another cut of this face, which the learned potential puts about as low or lower, wasn't calculated to the end or failed a check.", "The remaining notes are on the crystal's structure and ground state.", "Its volume ends 6% smaller than in the measured structure from which it began. The calculation leaves out thermal and zero-point expansion."]}, "run_times": {"this_property": ["The learned potential PET-OMat, first guess at the structure, which DFT may not use (36 atoms): 13 s on 4 vCPUs (AMD EPYC).", "The learned potential PET-OMat, screening and relaxations of candidate slabs, 4 runs: from 2.1 min (at most 128 atoms, 1 face) to 9.8 min (at most 128 atoms, 9 faces) on 16 vCPUs (Intel Xeon), summing to 26 min.", "r²SCAN+rVV10 relaxation in a fixed cell, 7 runs (cell with vacuum): from 17 s (72 atoms, 9 k-points, 7 steps) to 2.5 min (108 atoms, 6 k-points, 24 steps) on 16 vCPUs (AMD EPYC), summing to 8.1 min.", "r²SCAN+rVV10 single point, 10 runs (cell with vacuum): from 11 s (72 atoms, 6 k-points) to 55 s (180 atoms, 6 k-points) on 16 vCPUs, summing to 3.4 min.", "r²SCAN+rVV10 single point, 3 runs (36 atoms): from 22 s (36 k-points) to 26 s (30 k-points) on 4 vCPUs (Intel Xeon), summing to 72 s.", "r²SCAN+rVV10 single point with band energies, 3 runs (cell with vacuum): from 31 s (108 atoms, 12 k-points, bands at 22 k-points) to 94 s (180 atoms, 6 k-points, bands at 14 k-points) on 16 vCPUs (AMD EPYC), summing to 2.7 min.", "r²SCAN+rVV10 single point with band energies, 2 runs (36 atoms, bands at 1 k-point): 18 s (16 k-points) and 19 s (18 k-points) on 4 vCPUs (Intel Xeon).", "HSE06 single point, 4 runs: from 10 s (36 atoms, 18 k-points) to 86 s (108 atoms, 4 k-points, cell with vacuum) on 16 vCPUs (AMD EPYC), summing to 3.2 min.", "Together these used 12 vCPU-hours.", "These runs were for 4 cuts of its faces together."]}}